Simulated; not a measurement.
{"formula": "GaAs", "space_group": "F-43m", "property": "the elastic constants, and the bulk, shear and Young's moduli", "method": {"name": "small strains, starting from the crystal as relaxed in r²SCAN+D4", "program": "our DFT code", "run_in": "r²SCAN+D4", "as_run": ["Our DFT code strained the relaxed crystal, in r²SCAN+D4."], "in_general": "The cell is strained slightly along each independent direction, its atoms are relaxed, and the elastic constants are read from the stresses, in the ground state's own method and magnetic order. The moduli are Hill's means for a dense polycrystal at 0 K. They say how a perfect crystal gives at first, and nothing of when it yields or breaks. Our DFT code, VASP or ABINIT gives the forces and stresses, and our own scripts fit the constants to them. Outside our DFT code they also relax the atoms, and they correct VASP's stress for its cutoff."}, "notes": ["Our DFT code strained the relaxed crystal, in r²SCAN+D4."], "structure": {"cell": {"a": 5.643}, "sites": [["Ga", "4a", 0, 0, 0], ["As", "4c", 0.25, 0.25, 0.25]], "relaxed_in": "r²SCAN+D4", "starting_structure": "a measured one from the Crystallography Open Database"}, "values": {"bulk_modulus_in_GPa": 75, "shear_modulus_in_GPa": 48, "Young's_modulus_in_GPa": 120}, "notes_on_the_results": {"notes": ["Elastic constants in GPa (atoms relaxed under strains of about 1%): C₁₁ = 120, C₁₂ = 52.5, C₄₄ = 61.7.", "A polycrystal, by Hill's mean: bulk modulus 75.0 GPa, shear modulus 48.4 GPa, Young's modulus 120 GPa, Poisson's ratio 0.23.", "A scan of these strained cells with the program dftd4 found no sharp step in D4."]}, "run_times": {"this_calculation": ["Our DFT code, r²SCAN+D4 relaxation in a fixed cell for the elastic constants, 3 runs (2 atoms, 432 k-points): from 2 s (1 step) to 26 s (3 steps) on 4 vCPUs (Intel Xeon), summing to 37 s.", "dftd4, D4 dispersion coefficients under strain (2 atoms): 1 s on 4 vCPUs (AMD EPYC).", "Together these used 2.5 vCPU-minutes."]}}